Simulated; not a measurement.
{"formula": "Mg2Pd21P6", "space_group": "Fm-3m", "property": "relaxed structure and formation energy", "method": {"name": "r²SCAN", "program": "dft", "known_error": "On compounds other than oxides and halides in our tests, it missed measured formation enthalpies by 0.06 eV per atom and volumes by 1.6% on average. Its competing phases and elements may have used any of our builds. Put on one zero, their energies agreed within 0.13 meV per atom in nine of ten, but about one magnetic run in fifty ended in another state."}, "notes": ["A learned potential took the relaxation's first steps, and DFT finished it. No distortion of lower symmetry was looked for, except any that an order of spins or orbitals brings, so the crystal may be unstable against one.", "The hull is built from a list of measured and predicted phases of these elements, in the same method. Most of those were relaxed by a learned potential and then loosely by DFT, which in a few left the potential's cell as it was.", "In our tests the cohesive energies of 22 transition metals missed by 0.4 eV per atom on average, and a compound carries its elements' errors in proportion.", "The states at the Fermi level are averaged over about 0.1 eV.", "A label such as Pd1 counts that element's sites, in the structure's order.", "The formation energy is relative to hcp Mg, fcc Pd (ferromagnetic in r²SCAN, unlike the real metal; the moments lower that metal by about 10 meV per Pd atom) and black P (measured enthalpies usually start from red P or else from white P, which lies higher).", "Our list of phases has no other structure of this formula, so none was compared."], "values": {"formation_energy_eV_per_atom": -0.562, "energy_above_hull_meV_per_atom": 2, "cohesive_energy_eV_per_atom": 4.35, "band_gap_eV": 0.0, "states_at_fermi_level_per_eV_per_atom": 0.28, "unenhanced_sommerfeld_coefficient_mJ_per_K2_per_mol_of_atoms": 0.67, "density_g_per_cm3": 9.48, "volume_Å3_per_atom": 14.91, "magnetic_order": "none", "dimensions_of_bonding": 3, "is_polar": false, "nearest_neighbours_Å": {"Pd–P": 2.34, "Pd–Pd": 2.65, "Mg–Pd": 2.76}, "neighbours": {"Mg": "16 Pd (4 at 2.76 and 12 at 3.28 Å)", "Pd1": "12 Pd at 2.92 Å and 6 P at 3.15 Å", "Pd2": "3 P at 2.46 Å, 1 Mg at 2.76 Å and 9 Pd (3 at 2.81 and 6 at 2.97 Å)", "Pd3": "2 P at 2.34 Å (146° apart), 10 Pd (1 at 2.65, 5 at 2.92 and 4 at 2.97 Å) and 2 Mg at 3.28 Å", "P": "9 Pd (4 at 2.34, 4 at 2.46 and 1 at 3.15 Å)"}, "lowest_mixture_of_other_formulas": [{"formula": "Pd3P", "space_group": "Pnma", "share_of_atoms": 0.448, "formation_energy_eV_per_atom": -0.509, "structure_is_from": "the Materials Project"}, {"formula": "MgPd5P", "space_group": "P4/mmm", "share_of_atoms": 0.302, "formation_energy_eV_per_atom": -0.608, "structure_is_from": "the Materials Project"}, {"formula": "Mg3Pd20P6", "space_group": "Fm-3m", "share_of_atoms": 0.25, "formation_energy_eV_per_atom": -0.609, "structure_is_from": "Alexandria"}], "energy_above_that_mixture_meV_per_atom": 2}, "structure": {"cell": {"a": 12.004}, "sites": [["Mg", "8c", 0.25, 0.25, 0.25], ["Pd", "4a", 0, 0, 0], ["Pd", "32f", 0.3829, 0.3829, 0.3829], ["Pd", "48h", 0, 0.1721, 0.1721], ["P", "24e", 0.2628, 0, 0]], "relaxed_in": "r²SCAN", "before_relaxation": {"source": "a calculated one from the Alexandria database", "space_group": "Fm-3m", "cell": {"a": 12.094}, "sites": [["Mg", "8c", 0.25, 0.25, 0.25], ["Pd", "4a", 0, 0, 0], ["Pd", "32f", 0.3827, 0.3827, 0.3827], ["Pd", "48h", 0, 0.1718, 0.1718], ["P", "24e", 0.2635, 0, 0]]}}, "notes_on_the_results": {"notes": ["Through its 6 P, Pd1 shares edges with 12 Pd, and corners with 24 Pd (Pd–P–Pd 126°). Through its 3 P, Pd2 shares edges with 3 Pd, and corners with 18 Pd (Pd–P–Pd 77 to 141°). Through its 2 P, Pd3 shares an edge with 1 Pd, and corners with 14 Pd (Pd–P–Pd 77 to 141°). That count leaves out Mg.", "The relaxed crystal is itself among the listed phases, one from Alexandria.", "No lower state came from starting with parallel spins."]}, "run_times": {"relaxation_and_ground_state": ["The learned potential PET-MAD, first guess at the structure, which DFT may not use (29 atoms): 17 s on 4 vCPUs (AMD EPYC).", "r²SCAN single point, 2 runs (29 atoms): 22 s (5×5×5 k-mesh, light settings) and 26 s (3×3×3 k-mesh, spin-polarised) on 4 vCPUs (Intel Xeon).", "r²SCAN single point, 3 runs (29 atoms): from 6 s (6×6×6 k-mesh) to 26 s (5×5×5 k-mesh, spin-polarised, light settings) on 16 vCPUs, summing to 54 s.", "r²SCAN relaxation (29 atoms, 5×5×5 k-mesh, 5 steps): 17 s on 16 vCPUs (Intel Xeon).", "r²SCAN single point with band energies (29 atoms, 5×5×5 k-mesh, bands at 29 k-points): 35 s on 16 vCPUs (Intel Xeon).", "Together these used 33 vCPU-minutes."]}}